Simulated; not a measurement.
{"formula": "BaAlSi5O2N7", "space_group": "P1", "property": "relaxed structure and formation energy", "method": {"name": "r²SCAN", "program": "dft", "known_error": "On compounds other than oxides and halides in our tests, it missed measured formation enthalpies by 0.06 eV per atom and volumes by 1.6% on average. Its competing phases and elements may have used any of our builds. Put on one zero, their energies agreed within 0.13 meV per atom in nine of ten, but about one magnetic run in fifty ended in another state."}, "notes": ["A learned potential took the relaxation's first steps, and DFT finished it. No distortion of lower symmetry was looked for, except any that an order of spins or orbitals brings, so the crystal may be unstable against one.", "The hull is built from a list of measured and predicted phases of these elements, in the same method. Most of those were relaxed by a learned potential and then loosely by DFT, which in a few left the potential's cell as it was.", "A label such as Si1 counts that element's sites, in the structure's order.", "Our list of phases has no other structure of this formula, so none was compared.", "The relaxed crystal is itself among the listed phases, one from the Materials Project.", "The gap in r²SCAN is typically 20 to 30% too narrow, by our tests."], "values": {"formation_energy_eV_per_atom": -1.781, "energy_above_hull_meV_per_atom": 0, "cohesive_energy_eV_per_atom": 6.04, "band_gap_eV": 4.48, "gap_is_direct": false, "least_direct_gap_eV": 4.9, "density_g_per_cm3": 3.69, "volume_Å3_per_atom": 12.23, "magnetic_order": "none", "dimensions_of_bonding": 3, "is_polar": true, "nearest_neighbours_Å": {"Si–O": 1.62, "Si–N": 1.68, "Al–O": 1.77, "Ba–N": 2.73}, "neighbours": {"Ba": "10 N (1 at 2.73 and 9 at 3.13 to 3.56 Å), 2 O at 2.92 and 3.53 Å, 1 Al at 3.52 Å and 6 Si at 3.56 to 3.80 Å [2 more N at 3.69 to 3.75 Å]", "Al": "1 O at 1.77 Å and 3 N (1 at 1.83, 1 at 1.84 and 1 at 1.86 Å) [AlON₃ tetrahedron, angles 104 to 117°]", "Si1, Si2 and Si5": "1 O at 1.62 to 1.64 Å and 3 N at 1.69 to 1.75 Å [SiON₃ tetrahedron, angles 102 to 114°]", "Si3 and Si4": "4 N at 1.68 to 1.81 Å [SiN₄ tetrahedron, angles 104 to 117°]", "O1": "1 Si at 1.64 Å, 1 Al at 1.77 Å (Si–O–Al 138°) and 2 Ba at 2.92 and 3.53 Å", "O2": "2 Si at 1.62 and 1.63 Å (151° apart)", "N1": "3 Si (1 at 1.72, 1 at 1.74 and 1 at 1.77 Å) and 2 Ba at 3.33 and 3.56 Å", "N2 and N5": "2 Si at 1.70 to 1.74 Å, 1 Al at 1.84 to 1.86 Å and 1 Ba at 3.13 to 3.21 Å", "N3": "3 Si (1 at 1.73, 1 at 1.75 and 1 at 1.81 Å) and 1 Ba at 3.30 Å", "N4": "2 Si at 1.68 and 1.69 Å (135° apart) and 2 Ba at 2.73 and 3.28 Å", "N6": "2 Si at 1.69 and 1.73 Å, 1 Al at 1.83 Å and 2 Ba at 3.46 and 3.48 Å", "N7": "3 Si (1 at 1.73, 1 at 1.74 and 1 at 1.75 Å)"}, "shortest_distances_of_other_pairs_Å": {"Si–Si": 2.88, "Al–Si": 2.89}, "lowest_mixture_of_other_formulas": [{"formula": "BaSi6ON8", "space_group": "Imm2", "share_of_atoms": 0.667, "formation_energy_eV_per_atom": -1.545, "structure_is_from": "the Materials Project"}, {"formula": "BaAl2Si3O4N4", "space_group": "Cmc2_1", "share_of_atoms": 0.292, "formation_energy_eV_per_atom": -2.315, "structure_is_from": "the Materials Project"}, {"formula": "AlN", "space_group": "P6_3mc", "share_of_atoms": 0.042, "formation_energy_eV_per_atom": -1.631, "structure_is_from": "the Materials Project"}], "energy_above_that_mixture_meV_per_atom": -7}, "structure": {"cell": {"a": 4.897, "b": 6.78, "c": 6.821, "alpha": 74.51, "beta": 69.67, "gamma": 69.05}, "sites": [["Ba", "1a", 0, 0, 0], ["Al", "1a", 0.6222, 0.5063, 0.1564], ["Si", "1a", 0.1222, 0.3089, 0.3432], ["Si", "1a", 0.2879, 0.8325, 0.4861], ["Si", "1a", 0.3041, 0.4394, 0.8636], ["Si", "1a", 0.6166, 0.1175, 0.5443], ["Si", "1a", 0.792, 0.632, 0.6676], ["O", "1a", 0.4166, 0.7503, 0.2563], ["O", "1a", 0.8739, 0.4753, 0.4996], ["N", "1a", 0.0155, 0.0753, 0.4591], ["N", "1a", 0.0393, 0.4202, 0.1075], ["N", "1a", 0.115, 0.6594, 0.6928], ["N", "1a", 0.4388, 0.1998, 0.7807], ["N", "1a", 0.4883, 0.2759, 0.3293], ["N", "1a", 0.5721, 0.5298, 0.8965], ["N", "1a", 0.5716, 0.8688, 0.5577]], "relaxed_in": "r²SCAN", "before_relaxation": {"source": "a calculated one from the Materials Project", "space_group": "P1", "cell": {"a": 4.932, "b": 6.823, "c": 6.882, "alpha": 74.48, "beta": 69.54, "gamma": 69.08}, "sites": [["Ba", "1a", 0, 0, 0], ["Al", "1a", 0.622, 0.5199, 0.1531], ["Si", "1a", 0.1211, 0.3237, 0.3398], ["Si", "1a", 0.2872, 0.8478, 0.4824], ["Si", "1a", 0.3031, 0.453, 0.8606], ["Si", "1a", 0.6138, 0.1326, 0.5419], ["Si", "1a", 0.7905, 0.6469, 0.6644], ["O", "1a", 0.4197, 0.7661, 0.2516], ["O", "1a", 0.8704, 0.4888, 0.4983], ["N", "1a", 0.0138, 0.0901, 0.4552], ["N", "1a", 0.038, 0.4388, 0.105], ["N", "1a", 0.1134, 0.6746, 0.6897], ["N", "1a", 0.4337, 0.2123, 0.7799], ["N", "1a", 0.4869, 0.2904, 0.3264], ["N", "1a", 0.5674, 0.5476, 0.894], ["N", "1a", 0.5719, 0.8834, 0.553]]}}, "notes_on_the_results": {"notes": ["Through its 2 O and 10 N, Ba shares faces with 1 Al and 1 Si, edges with 2 Ba, 1 Al and 9 Si, and corners with 4 Ba, 1 Al and 5 Si. Through its 1 O and 3 N, Al shares a face with 1 Ba, an edge with 1 Ba, and corners with 1 Ba and 7 Si. Through its 0 to 1 O and 3 to 4 N, each Si shares a face with 0 to 1 Ba, edges with 1 to 3 Ba, and corners with 0 to 2 Ba, 1 to 2 Al and 5 to 6 Si (Si–N/O–Si 113 to 151°).", "The formation energy is relative to bcc Ba, fcc Al, diamond Si, O₂ molecules and N₂ molecules.", "No moments survive from a start with parallel spins.", "The band gap is indirect, from the zone-boundary point k = (0, 0.5, 0.5) to Γ. The least direct gap lies at the zone-boundary point k = (0.5, 0.5, 0). Here k is in the reciprocal axes of the conventional cell."]}, "run_times": {"relaxation_and_ground_state": ["The learned potential PET-MAD, first guess at the structure, which DFT may not use (16 atoms): 17 s on 4 vCPUs (Intel Xeon).", "r²SCAN single point, 2 runs (16 atoms): 11 s (60 k-points, spin-polarised) and 16 s (240 k-points) on 16 vCPUs (AMD EPYC).", "r²SCAN relaxation (16 atoms, 60 k-points, 5 steps): 12 s on 16 vCPUs (AMD EPYC).", "r²SCAN single point with band energies, 2 runs (16 atoms, 60 k-points): 12 s (bands at 51 k-points) and 26 s (bands at 214 k-points) on 16 vCPUs (AMD EPYC).", "r²SCAN single point with band energies (16 atoms, 60 k-points, bands at 15 k-points): 17 s on 4 vCPUs (AMD EPYC).", "Together these used 23 vCPU-minutes."]}}